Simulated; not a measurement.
{"formula": "C22H30Cl4N8Pd", "space_group": "P-1", "property": "orbital make-up of the electronic states", "method": {"name": "r²SCAN+rVV10, with Löwdin's projections of the states", "program": "our DFT code", "known_error": "In our tests on 61 crystals, our DFT code and VASP agreed within 0.05 eV on a centre and 1 point on a share nine times in ten, but another choice of orbitals often changes a share by 10 to 60% of itself, and typically moves a centre by 0.1 eV, or by 0.3 for an early metal's d and 0.7 for a metal's p."}, "notes": ["Our DFT code projects the states on free atoms' orbitals, made orthogonal by Löwdin's method, and our own script averages over energy, so counts and shares are approximate.", "A shell's centre is the mean energy of the middle 80% of its filled states, over all its element's atoms, and its marks are the means around their 10% and 90% points. Its count includes its share of the bonds, so a formally empty shell has one too.", "Energies are from the valence-band top, and states are counted down to −12 eV. A shell may have gaps between its marks, so its centre is a mean and needn't be a level. Weight in a distant band can pull a mark far out, and the centre too.", "The shares of the highest filled and the lowest empty state are means over any states that are degenerate with them. Those within 0.3 eV can differ, since a flatter band nearby can outweigh that state.", "The rest of the states lies in shells that aren't named, such as most elements' outer s, or in no orbital, as between the atoms. Most metals' empty p shells aren't projected on, so their neighbours' counts and shares take in part of that weight.", "The remaining notes are on the crystal's structure and ground state.", "In a crystal of molecules, the gap in r²SCAN+rVV10 was typically 35 to 45% narrower than by G₀W₀ in our tests."], "caution": "Some of these results are doubtful; see the notes after them.", "values": {"filled_shells": {"Pd 4d": {"electrons_per_atom": 8.8, "centre_eV": -1.38, "lower_mark_eV": -3.9, "upper_mark_eV": 0.0}, "C 2p": {"electrons_per_atom": 2.8, "centre_eV": -5.53, "lower_mark_eV": -9.4, "upper_mark_eV": -2.3}, "N 2p": {"electrons_per_atom": 3.3, "centre_eV": -4.55, "lower_mark_eV": -9.5, "upper_mark_eV": -2.4}, "H 1s": {"electrons_per_atom": 0.7, "centre_eV": -5.97, "lower_mark_eV": -10.3, "upper_mark_eV": -3.1}, "Cl 3p": {"electrons_per_atom": 5.5, "centre_eV": -1.89, "lower_mark_eV": -3.8, "upper_mark_eV": -0.4}}, "shares_within_0.3_eV_of_the_valence_band_top_percent": {"Pd 4d": 55, "Cl 3p": 42, "C 2p": 1, "the rest": 1}, "shares_within_0.3_eV_of_the_conduction_band_bottom_percent": {"Cl 3p": 48, "Pd 4d": 44, "C 2p": 1, "H 1s": 1, "the rest": 6}, "shares_of_the_highest_filled_state_percent": {"Pd 4d": 53, "Cl 3p": 44, "C 2p": 1, "the rest": 1}, "shares_of_the_lowest_empty_state_percent": {"Cl 3p": 48, "Pd 4d": 44, "C 2p": 1, "H 1s": 1, "the rest": 6}}, "structure": {"cell": {"a": 8.153, "b": 8.837, "c": 10.496, "alpha": 90.49, "beta": 108.81, "gamma": 113.3}, "sites": [["Pd", "1a", 0, 0, 0], ["C", "2i", 0.151, 0.3403, 0.5694], ["C", "2i", 0.1825, 0.2409, 0.4669], ["C", "2i", 0.2155, 0.6798, 0.0595], ["C", "2i", 0.2212, 0.1018, 0.5171], ["C", "2i", 0.2487, 0.7574, 0.8357], ["C", "2i", 0.2829, 0.6904, 0.7353], ["C", "2i", 0.2834, 0.5292, 0.8949], ["C", "2i", 0.3121, 0.8747, 0.2729], ["C", "2i", 0.3229, 0.749, 0.359], ["C", "2i", 0.3338, 0.4368, 0.6901], ["C", "2i", 0.3564, 0.849, 0.1452], ["N", "2i", 0.2501, 0.6554, 0.9341], ["N", "2i", 0.2509, 0.9903, 0.5568], ["N", "2i", 0.3037, 0.5489, 0.7742], ["N", "2i", 0.3315, 0.6457, 0.424], ["H", "2i", 0.0396, 0.258, 0.6046], ["H", "2i", 0.0565, 0.1896, 0.3738], ["H", "2i", 0.0699, 0.6708, 0.0297], ["H", "2i", 0.103, 0.4286, 0.5154], ["H", "2i", 0.1692, 0.872, 0.2451], ["H", "2i", 0.2247, 0.5773, 0.1145], ["H", "2i", 0.2218, 0.8665, 0.8444], ["H", "2i", 0.2937, 0.7308, 0.6407], ["H", "2i", 0.286, 0.4263, 0.9494], ["H", "2i", 0.3013, 0.3217, 0.4373], ["H", "2i", 0.344, 0.9485, 0.0868], ["H", "2i", 0.378, 0.3536, 0.7546], ["H", "2i", 0.4136, 0.9967, 0.3332], ["H", "2i", 0.4497, 0.5135, 0.6566], ["H", "2i", 0.503, 0.8617, 0.1732], ["Cl", "2i", 0.1421, 0.0988, 0.8413], ["Cl", "2i", 0.2044, 0.2517, 0.1429]], "relaxed_in": "r²SCAN+rVV10", "starting_structure": "a measured one from the Crystallography Open Database"}, "ground_state": {"method": "r²SCAN+rVV10", "program": "our DFT code", "energy_above_hull_meV_per_atom": 232, "magnetic_order": "none"}, "notes_on_the_results": {"notes": ["What a shell has below the lowest energy that is counted, as in the 2s bands of N, O and F, is left out, so its count can be short. That limit may run through a band here, so the marks and centres of H 1s may depend on it.", "The remaining notes are on the crystal's structure and ground state.", "Its volume ends 5% smaller than in the measured structure from which it began. The calculation leaves out thermal and zero-point expansion."]}, "run_times": {"this_property": ["Our DFT code, r²SCAN+rVV10 single point with density of states (65 atoms, 36 k-points, 336-point k-mesh for the density of states): 2.7 min on 16 vCPUs (Intel Xeon)."]}}